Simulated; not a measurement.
{"fragment": "HN(CH3)2", "formula": "C2H7N", "face": "Mo₃Si(110)", "about": "Part of a network of reactions for the thermal atomic layer deposition of Mo3Si on itself. The slab was cut from the crystal at rev-vdW-DF2's lattice (a = 4.891 Å), and is 6.7 Å thick, with its lowest 44% of atoms held and Si outermost. In rev-vdW-DF2 it had the lowest surface energy of 15 endings of 5 low-index faces that aren't polar, each in its smallest cell, at chemical potentials midway between those of the film's equilibria with its two neighbouring solids. In rev-vdW-DF2's tests of this slab with Cl, CO and an adatom, a finer k-mesh than the energies' moved an energy of adsorption by up to 0.008 eV (0.5%), a wider cell (where the site was the same) by 0.005 eV (0.3%), and more held layers by 0.05 eV (3.1%), where the percentages are of those energies' mean size.", "method": "Plane-wave PAW DFT. rev-vdW-DF2 made the structures and vibrations, from starts that learned potentials proposed, and r²SCAN+rVV10, optB88-vdW and RPBE are single points on those structures. optB88-vdW is close kin to rev-vdW-DF2, so their agreement shows little, and RPBE has no dispersion, so it binds large fragments too weakly. A star marks what is adsorbed. Each fragment is alone in its cell on a clean face, where a film that grows is crowded and rough. Energies are electronic, with no zero-point energy unless they say so. The slab is Mo48Si24, with its lowest 32 atoms held, in a cell of 1.35 nm² by 25 Å, with a dipole correction. Its k-mesh is 2×2 shifted for structures and 3×3 shifted for energies, which are extrapolated from a Gaussian smearing of 0.2 eV. Each energy had a search for lower electronic states. rev-vdW-DF2's also tested for a magnet, and the other methods have spin only where it found one. Free molecules and solids were relaxed in rev-vdW-DF2 too, in cells and meshes of their own, and each method has one cutoff for them and the slab. Atoms count as bonded within 1.22 times the sum of their covalent radii plus 0.1 Å, and hollows of different stacking aren't told apart. Wavenumbers are with the slab held still, so by the reduced mass the stretch of a bond to one of its atoms is too low, by up to about half where that atom is much the lighter.", "search": "The learned potential PET-MAD relaxed 112 starts, which were made by docking it at random sites. It then tried 64 changes to the lowest. Another learned potential relaxed 144 more starts. DFT relaxed 5 of the proposed structures.", "known_errors": ["Against 9 binding energies of H, O and small molecules on Ru, Rh and Ir, derived from measurements, the mean absolute error was 0.33 eV (29% of the mean size) in rev-vdW-DF2, 0.49 (43%) in r²SCAN+rVV10, 0.33 (29%) in optB88-vdW and 0.29 (25%) in RPBE. In rev-vdW-DF2, all of them were too strong. RPBE's error is mostly that of NH₃ and two alkanes, which it binds too weakly or not at all. In rev-vdW-DF2, 7 differences between them of over 0.2 eV (0.61 on average) were 25% off, and 100% had the right sign. So rev-vdW-DF2 missed our pass mark (0.2 eV and 25%, with differences under 50% off and 85% right in sign). Trends between faces are barely tested. No measured case had a halogen, a precursor or a large ligand, or was on Mo or a compound.", "A random 75 early fragments were searched again, about three times as hard and from another seed. In rev-vdW-DF2 that found a state over 0.1 eV lower (3% of a mean formation energy) in 6 of them, by at most 0.8 eV. The larger ones among them had had about 50 to 65 starts on PET-MAD, where later ones have 112."], "adsorption_energy_eV": {"reaction": "HN(CH3)2(g) → HN(CH3)2*", "rev-vdW-DF2": -1.23, "r²SCAN+rVV10": -1.3, "optB88-vdW": -1.26, "RPBE": -0.39, "range": "0.91 eV, 87% of their mean size (0.07 eV without RPBE)", "signs": "agree"}, "formation_energy_eV": {"reaction": "2 CH4(g) + NH3(g) → HN(CH3)2* + 2 H2(g)", "rev-vdW-DF2": 0.67, "r²SCAN+rVV10": 0.81, "optB88-vdW": 0.62, "RPBE": 1.81, "range": "1.19 eV, 122% of their mean size (0.19 eV without RPBE)", "signs": "agree"}, "desorption": {"about": "Whole, by detailed balance with an ideal gas, assuming that every collision sticks with no barrier, on 15 sites a nm². It may react sooner. The adsorbate's atoms vibrate harmonically on a rigid slab, with imaginary modes and those under 50 cm⁻¹ raised to that, which understates the entropy of what is loosely bound.", "°C": [200, 300, 400], "rev-vdW-DF2_zero_point_change_on_adsorbing_eV": 0.08, "free_energy_of_adsorption_at_10_Pa_eV": {"rev-vdW-DF2": [0.12, 0.38, 0.64], "r²SCAN+rVV10": [0.04, 0.3, 0.56], "optB88-vdW": [0.08, 0.34, 0.6]}, "log10_rate_constant_per_s": {"rev-vdW-DF2": [5.3, 7.4, 8.8], "r²SCAN+rVV10": [4.5, 6.7, 8.2], "optB88-vdW": [5.0, 7.1, 8.5], "range": [0.8, 0.7, 0.6]}, "unbound_at_this_structure_or_too_weakly_bound_for_a_rate_in": ["RPBE"]}, "in_rev-vdW-DF2": {"bonded": "N to 1 Mo", "bonds_to_the_slab_Å": {"N5–Mo(s)": [2.37]}, "own_bonds_Å": {"C1–N5": 1.48, "N5–C7": 1.48}, "bader_charge_e": 0.05, "bader_charges_e": {"C1": 0.29, "N5": -0.99, "C7": 0.3}, "work_function_eV": {"clean": 4.7, "with_it": 4.02}, "d_band_centre_of_the_bonded_atoms_when_clean_eV": -0.28, "largest_move_of_a_slab_atom_Å": 0.2, "wavenumbers_cm-1": "74 93 99 184 237 241 250 372 443 868 968 989 1031 1097 1174 1221 1379 1392 1407 1426 1434 1441 1446 2919 2922 2998 3002 3027 3036 3328", "poses_and_their_eV_above_it_on_the_structures_mesh": [["N to 1 Mo", 0.0], ["N to 1 Si", 0.01], ["N to 1 Si", 0.11]], "structure_Å": "C1 0.00 0.00 2.50; H2 -1.07 0.14 2.29; H3 0.33 -0.91 1.99; H4 0.15 -0.10 3.59; N5 0.75 1.17 1.97; H6 1.75 0.98 2.10; C7 0.42 2.36 2.78; H8 0.61 2.17 3.85; H9 1.02 3.22 2.44; H10 -0.64 2.61 2.65; Mo(s) 0.75 1.25 -0.40"}, "run_times": ["a search for a fragment's poses with the learned potential PET-MAD (82 atoms): 565 s on 16 vCPUs (Intel Xeon).", "relaxations with a learned potential, and not DFT (82 atoms): 21 s on one shared H100.", "rev-vdW-DF2 relaxation of a slab, 6 runs (72 to 82 atoms): 31 to 447 s each on 16 vCPUs (AMD EPYC, Intel Xeon).", "rev-vdW-DF2 single point on a slab, with a search for lower electronic states, 4 runs (72 to 82 atoms): 15 to 422 s each on 16 vCPUs (AMD EPYC, Intel Xeon).", "r²SCAN+rVV10 single point on a slab, with a search for lower electronic states, 2 runs (72 to 82 atoms): 108 to 191 s each on 16 vCPUs (AMD EPYC).", "optB88-vdW single point on a slab, with a search for lower electronic states, 2 runs (72 to 82 atoms): 43 to 67 s each on 16 vCPUs (AMD EPYC, Intel Xeon).", "RPBE single point on a slab, with a search for lower electronic states, 2 runs (72 to 82 atoms): 35 to 70 s each on 16 vCPUs (AMD EPYC).", "rev-vdW-DF2 force constants of an adsorbate by finite differences in the DFT code, 2 runs (82 atoms): 374 to 731 s each on 16 vCPUs (AMD EPYC, Intel Xeon)."]}